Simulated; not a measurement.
{"formula": "Sr2Am(PO4)2", "space_group": "R-3m", "property": "effective masses", "method": {"name": "r²SCAN without spin–orbit coupling or phonons, as the bare bands' conductivity masses, averaged over each edge's carriers at 300 K", "program": "The DFT code and BoltzTraP2 26.3.1"}, "notes": ["A carrier's mass is the harmonic mean over directions.", "The distance to the next band is the least at one k-point, among the states within 0.1 eV of the edge.", "A density-of-states mass is that of one band with both spins which would hold as many carriers.", "The moments are held in their order, which a real crystal may have lost at 300 K. Another order, even of nearly the same energy, can halve or double a heavy mass.", "Values are capped at 50 mₑ. A heavier mass is only rough, and the interpolation's noise can make it far too light.", "In reality an actinide's 5f bands are much changed by spin–orbit coupling and by correlation, which are left out, so the figures for any edge that is made of them are only a rough guide.", "Coordinates of k are in the reciprocal axes of the conventional cell.", "The remaining notes are on the crystal's structure and ground state.", "Nearly all the compounds of Am from which the hull is built are copies of like elements' compounds, so a missing competing phase is likelier than usual.", "A partly filled 5f shell has several states in r²SCAN, and a calculation can end in one that is up to 0.1 eV per atom above the lowest, with another gap and another ranking of the magnetic orders. In our tests against measurement, r²SCAN bound trivalent americium too weakly, by about 0.8 eV for each Am atom, and tetravalent by 0.4. So it can make americium divalent where it really isn't.", "The ground state's moments on americium are the spins alone, without the orbital moments that spin–orbit coupling brings. In trivalent americium, the usual kind, the orbital moment cancels the spin, so americium may really have no moment.", "r²SCAN puts the filled 5f levels of americium too high and the empty ones too low, so the real gap may be much wider than r²SCAN's, as it was by 1.5 to 2 eV in our tests of three dioxides.", "The ground state's two gaps alone don't show whether spin–orbit coupling has inverted the bands.", "With spin–orbit coupling a gap in r²SCAN is usually too narrow, unless the bands are inverted, so it needn't be nearer the real one than the gap without.", "r²SCAN can choose the wrong magnetic order, or give one to a crystal that really has none."], "caution": "Some of these results are doubtful; see the notes after them.", "values": {"electron_mass_mₑ": 0.44, "electron_masses_by_direction_mₑ": {"in the ab plane": 0.4, "along c": 0.56}, "electron_density_of_states_mass_mₑ": 0.28, "effective_density_of_conduction_states_at_300_K_per_cm3": 3.7e+18, "conduction_bottom_at": "Γ", "distance_to_the_next_conduction_band_of_its_spin_eV": 0.95, "distance_to_the_conduction_bottom_of_the_other_spin_eV": 0.44, "hole_mass_mₑ": 33, "hole_masses_by_direction_mₑ": {"in the ab plane": 24, "along c": "over 50"}, "hole_density_of_states_mass_mₑ": 22, "effective_density_of_valence_states_at_300_K_per_cm3": 2.6e+21, "valence_top_at": "zone-boundary point k = (0.5, 0, 0.5)", "distance_to_the_next_valence_band_of_its_spin_eV": 0.0, "distance_to_the_valence_top_of_the_other_spin_eV": "over 3"}, "structure": {"cell": {"a": 5.404, "c": 19.929}, "sites": [["Sr", "6c", 0, 0, 0.2074], ["Am", "3a", 0, 0, 0], ["P", "6c", 0, 0, 0.4076], ["O", "6c", 0, 0, 0.3306], ["O", "18h", 0.1555, 0.8445, 0.5659]], "relaxed_in": "r²SCAN", "starting_structure": "a guess, made by putting other elements into another crystal's structure, with its cell estimated from like compounds, by learned potentials and a fit to DFT's volumes"}, "ground_state": {"method": "r²SCAN", "program": "dft", "energy_above_hull_meV_per_atom": 32, "magnetic_order": "ferromagnetic", "kind_of_order_is_decided_in_this_method": false}, "notes_on_the_results": {"notes": ["Spin–orbit coupling, which is left out, takes much of r²SCAN's gap, so the real masses may be far from these, and even several times lighter.", "Holes, whose edge lies at the zone-boundary point k = (0.5, 0, 0.5): 23.9 mₑ in the ab plane and 150 along c, with a harmonic mean of 33.2. Their density-of-states mass, that of one band with both spins which would hold as many carriers as all their valleys do, is 21.9 mₑ. At the edge's own wavevector, the next band of its spin lies 0.17 eV lower. Among the states within 0.1 eV of the edge, that vertical distance falls to zero. The other spin's edge lies about 5.14 eV lower.", "The gap of these bands, 0.78 eV, is well under HSE06's, 2.17, so their edges may be other states than the real ones, or have other shapes.", "The remaining notes are on the crystal's structure and ground state.", "The magnetic order is undecided, since the lowest states are too close to rank with confidence.", "The gap depends on the order: in r²SCAN and on the same k-points, another state, with opposed spins and no net moment, has a gap that is 0.16 eV wider."], "on_the_method": {"known_error": "We have no test on magnets or on bands as narrow as its holes', whose masses depend strongly on the functional, and whose real carriers often hop as small polarons."}}, "run_times": {"this_property": ["r²SCAN single point with band energies, 6 runs (13 atoms, 242 k-points, spin-polarised): from 18 s (bands at 22 k-points) to 61 s (bands at 320 k-points) on 16 vCPUs (Intel Xeon), summing to 3.3 min.", "r²SCAN single point with band energies (13 atoms, 242 k-points, bands at 1 k-point, spin-polarised): 66 s on 4 vCPUs (Intel Xeon).", "BoltzTraP2, band interpolation and Boltzmann transport (13 atoms, 9 bands, 190 irreducible k-points): 20 s on 4 vCPUs (AMD EPYC).", "Together these used 59 vCPU-minutes."]}}